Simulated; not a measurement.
{"formula": "HfO2", "space_group": "P2_1/c", "property": "point defect", "of": {"defect": "interstitial Mn"}, "method": {"name": "DD-RSH-CAM supercell at one k-point, with the atoms relaxed from where r²SCAN left them after a search in PBEsol, and corrected for its size, with r²SCAN's changes of energy in a larger supercell of 144 atoms", "program": "VASP 6.6.1, with our DFT code for the band gap and the permittivities, and pydefect 0.10.1 for the correction", "known_error": "Only four levels of V to Ni in semiconductors were checked, which were 0.5 eV from measured ones on average and up to 1.2; those tests had no larger supercell and no relaxation in the hybrid. This method failed a later check on impurities of many sorts, though it would have passed without the cases in Ge. It missed 6 of 24 measured levels, and we allowed at most a fifth. With each missed one put at a band edge, it was off by 19% of the gap on average, and a guess of mid-gap by 28%. That leaves out 82 more, which it hadn't settled or hadn't been run for. Of the 17 in hosts other than Ge it missed 3, and was off by 14%, against that guess's 25%."}, "notes": ["Charges from +5 to −3 were calculated, in a supercell of 72 atoms whose images lie 9.5 Å apart. There, at one mean-value k-point, away from Γ, VASP relaxed 68 defect structures with PBEsol, and then, with r²SCAN, the best at each charge that the defect held. A relaxation stops, often at its first step in the second functional, once it is predicted to gain under 4 meV more in the first or 8 meV in the second, and that gain is counted. One that runs out of steps may have up to 50 meV left. The size correction (after Kumagai and Oba) uses a static permittivity of 15 to 20 by axis.", "Only its likeliest places were calculated, so a lower one may have been missed. Only the nearest neighbours are listed, so longer bonds may be left out.", "The remaining notes are on the crystal's structure and ground state.", "The gap in r²SCAN is typically 20 to 30% too narrow, by our tests."], "caution": "Some of these results are doubtful; see the notes after them.", "structure": {"cell": {"a": 5.115, "b": 5.181, "c": 5.296, "beta": 99.48}, "sites": [["Hf", "4e", 0.2238, 0.0419, 0.2918], ["O", "4e", 0.0519, 0.7424, 0.5216], ["O", "4e", 0.4302, 0.1667, 0.6556]], "relaxed_in": "r²SCAN", "starting_structure": "a measured one from the Crystallography Open Database"}, "values": {"host_band_gap_eV": 6.87, "stable_charges": null, "transition_levels": [{"charges": "+4/+3", "above_valence_band_eV": null, "below_conduction_band_eV": null}, {"charges": "+3/+2", "above_valence_band_eV": null, "below_conduction_band_eV": null}, {"charges": "+2/0", "above_valence_band_eV": null, "below_conduction_band_eV": null}, {"charges": "0/-1", "above_valence_band_eV": null, "below_conduction_band_eV": null}]}, "ground_state": {"method": "r²SCAN", "program": "our DFT code", "energy_above_hull_meV_per_atom": 0, "magnetic_order": "none"}, "notes_on_the_results": {"notes": ["VASP then relaxed the perfect cell and eight of the defect's structures in DD-RSH-CAM, on the same lattice. The perfect cell's atoms moved by up to 0.05 Å, which gained 0.11 eV, and the defect's structures were given the same moves beforehand. The valence-band top is the perfect cell's highest level, moved by r²SCAN's step from its k-point to the true top. The gap of 6.87 eV is DD-RSH-CAM's by our DFT code on r²SCAN's structure, plus the 0.10 eV by which relaxing widened it at the cell's k-point. These values leave out spin–orbit coupling, which hardly changes the ground state's gap. DD-RSH-CAM's share of exact exchange falls from 100% at short range to 22% at long range, which is the inverse of the crystal's electronic permittivity, and is half way between at 0.3 Å. Where a band edge is made of d levels whose shell isn't full, DD-RSH-CAM's gap can be far too wide: by 1 to 3 eV in the monoxides from MnO to NiO (Liu et al., 2020, J. Phys.: Condens. Matter 32, 015502). In our tests it is 0.7 eV too wide in TiO₂, whose shell is empty, and in LiCoO₂, whose cobalt has no moment, it is 6.5 eV where HSE06 gives 4.2.", "With r²SCAN, VASP also relaxed the states that are stable or nearly so in a larger supercell, of 144 atoms whose images lie 12.4 Å apart, and corrected them likewise. That changed their energies by −0.08 eV at +4, −0.01 eV at +3, +0.01 eV at +2, −0.02 eV at +1, −0.01 eV at 0, +0.01 eV at −1, −0.02 eV at −2 and −0.01 eV at −3. DD-RSH-CAM wasn't run in that cell, and its energies at those charges are given the same changes.", "As the Fermi level rises through the gap, the defect's charge seems to go from +4 to +3, then +2, then 0, then −1. (+4/+3) isn't settled, and came out 0.05 eV above the valence-band top and 6.82 eV below the conduction-band bottom. (+3/+2) isn't settled, and came out 3.34 eV above the valence-band top and 3.53 eV below the conduction-band bottom. (+2/0) isn't settled, and came out 5.06 eV above the valence-band top and 1.80 eV below the conduction-band bottom. It takes more than one electron at once (negative U), and there the charge +1 lies 0.31 eV higher. (0/−1) isn't settled, and came out 5.87 eV above the valence-band top and 0.99 eV below the conduction-band bottom.", "Counting from the valence-band top, the study from r²SCAN's energies, in HSE06's gap of 5.7 eV, has (+4/+3) at 0.47 eV; (+3/+2) at 2.16 eV; (+2/+1) at 3.91 eV; (+1/−1) at 4.67 eV; (−1/−2) at 5.33 eV. That puts (+4/+3) 5.21 eV, (+3/+2) 3.53 eV, (+2/+1) 1.77 eV, (+1/−1) 1.02 eV and (−1/−2) 0.36 eV below HSE06's conduction-band bottom.", "At a charge of +3, with four unpaired electrons and 96% of the atoms' spin on one Mn, it has 4 O at 1.84 to 1.87 Å. At a charge of +2, with three unpaired electrons and 94% of the atoms' spin on one Mn, it has 4 O at 1.90 Å. At a charge of +4, with three unpaired electrons and 90% of the atoms' spin on one Mn, it has 5 O at 1.81 to 1.86 Å. At a charge of 0, with three unpaired electrons and 78% of the atoms' spin on one Mn, it has 4 O at 2.03 to 2.09 Å and 1 Hf at 2.47 Å. At a charge of −1, with two unpaired electrons and 69% of the atoms' spin on one Mn, it has 5 O at 2.06 to 2.28 Å and 1 Hf at 2.49 Å.", "The defect's own relaxation in DD-RSH-CAM gained 0.10 eV at +4, 0.09 eV at +3, 0.06 eV at +2, 0.05 eV at +1, 0.28 eV at 0, 0.56 eV at −1, 0.33 eV at −2 and 0.40 eV at −3.", "The following capture's numbers are only for information, and aren't settled, since its level isn't. At a charge of +3 the defect can capture an electron from the conduction-band bottom, which frees 3.53 eV. The atoms then move, by 2.9 amu^½ Å in mass-weighted distance, and give 1.20 eV to phonons, so the emission peaks at 2.33 eV. Of that relaxation, 0.37 eV is the correction for the cell's size, mostly for the ions' polarisation beyond it. The motion and its forces are only those within the cell. By the forces that set off that motion, the phonons' mean energy is 63 meV, and so the Huang–Rhys factor is 19. That makes the band 0.65 eV wide at half its height in the cold, and 0.71 eV at 300 K. The two states' parabolas cross 1.1 eV up, which is the classical barrier to capture without light. Any error in DD-RSH-CAM's gap passes into these energies.", "Where Mn has a partly filled d or f shell, its levels are less sure, since its starting structures and spins come from semilocal functionals, and a hybrid too can misplace such a shell. At a charge of −1 the host's own atoms have taken moments in the hybrid, which the runs without spin lack. That can make it far too stable, so these levels and energies can't be trusted. That near the valence-band top, and at so high a charge, (+4/+3) may not lie in the gap at all, given the error of the correction for the cell's size.", "In r²SCAN another spin lay about as low at a charge of +1. The hybrid may not have been run with that spin, so such a charge may be more stable than it seems here.", "The functionals r²SCAN and HSE06 agree that this defect can turn positive (a donor level) or negative (an acceptor level), but not on its charges: in r²SCAN it is stable at a charge of +4, +3, +2, +1, −1 and −2; in HSE06 at +4, +3, +2, +1, 0, −1 and −2. A level counts here however deep it is, and needn't dope the crystal. Further charges may be stable in r²SCAN. The defect has no settled list of charges in DD-RSH-CAM. Of the levels that can be compared, (+4/+3) differs most: r²SCAN and HSE06 put it 8% and 0% of the way up their gaps, and differ by 8% of the gap. Levels that aren't settled in DD-RSH-CAM are left out of this comparison, and the functionals may differ more on those. These results aren't independent: each hybrid starts from r²SCAN's structures and spins and tries no other charge, and r²SCAN takes HSE06's band edges.", "Across a series of dopants between the atoms in this crystal, r²SCAN, HSE06 and DD-RSH-CAM agree on the trend of the levels that all three give as values. Among 7 dopants, 33 pairs of those levels have the same charges and lie at least 5% of the gap apart in some functional, and all three put 33 of these pairs in the same order. That leaves out any level that one of them doesn't settle, on which they may agree less. On whether a dopant can turn positive, negative, both or neither anywhere in the gap, they agree for 6 of the 6 whose stable charges all three give."]}, "run_times": {"this_property": ["Our DFT code, r²SCAN DFPT permittivity and Born charges with their ground state (12 atoms, 72 k-points, further k-points of its own for the field's response): 16 s on 4 vCPUs (AMD EPYC 9R45).", "Our DFT code, RPA@r²SCAN dielectric matrix at one q-point with its ground state (12 atoms, 4 k-points, 1,243 empty bands, 150 eV screening cutoff): 13 s on 16 vCPUs (AMD EPYC).", "Our DFT code, DD-RSH-CAM single point (12 atoms, 40 k-points): 39 s on 16 vCPUs (AMD EPYC).", "Our DFT code, DD-RSH-CAM's screened stand-in single point with band energies (12 atoms, 40 k-points, bands at 5 k-points): 72 s on 16 vCPUs (AMD EPYC).", "Our DFT code, r²SCAN single point (12 atoms, 72 k-points): 15 s on 4 vCPUs (Intel Xeon).", "Our DFT code, HSE06 single point with band energies (12 atoms, 40 k-points, bands at 5 k-points): 63 s on 16 vCPUs (Intel Xeon).", "Our DFT code, r²SCAN single point with band energies (12 atoms, 126 k-points, bands at 4 k-points): 15 s on 4 vCPUs (Intel Xeon).", "Our DFT code, r²SCAN DFPT Γ-point phonons, permittivity and Born charges with their ground state (12 atoms, 72 k-points, further k-points of its own for the field's response): 29 s on 16 vCPUs (Intel Xeon).", "pydefect, finite-size charge corrections, 89 runs: 2 to 5 s each on 4 vCPUs (AMD EPYC), summing to 3.7 min.", "Its runs, timed or not, include those on the perfect crystal, and the semilocal search for the defect's structures."]}}